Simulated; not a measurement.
{"material": "amorphous Si₁O₁.₇₁N₀.₁₉ on monolayer WSe₂", "family": "amorphous insulators on monolayer channels", "design": {"channel": "WSe2", "host": "Si", "guest": null, "share": 0.3, "nitrogen": 0.1}, "what": "one periodic stack of amorphous Si₁O₁.₇₁N₀.₁₉ and monolayer WSe₂, with two interfaces", "formula": "W12H8N10O85Se24Si48", "method": "A stack is periodic, with one perfect trigonal prismatic sheet of 12 formula units between the two faces of a film of the insulator. The film was melted and quenched alone by the learned potential PET-MAD, with every mass set to 25 u, and four hydrogens on each face, which extra anions balance (two H₂O in an oxide). Restraints kept it within 21 Å, the anions apart, and each hydrogen on an anion near its face. That potential, with D3's dispersion, laid the sheet on the film and set the stack's height. Then r²SCAN+rVV10 relaxed its atoms for up to about eight steps at Γ, and r²SCAN at one other k-point lined up the sheet and the film's middle by the potentials at their atoms. The insulator's edges are medians over 6 cells of the glass alone, which PET-MAD quenched and r²SCAN relaxed. They are from PBE0 with 1/ε∞ of exact exchange, in one snapshot of PET-MAD's zero-point and 300 K vibrations. The sheet is cut from the 2H crystal, as r²SCAN+rVV10 relaxes that. Its edges are the free sheet's in HSE06, each moved as spin–orbit coupling moves r²SCAN's. The code is our DFT code, but for the crystal, the spin–orbit shifts and the glass's ε∞, which are VASP's.", "check_against_measurements": {"summary": "This method failed its check, against 20 barriers for holes by photoemission on MoS₂ and WS₂ of one or more layers. A change of insulator was 1.31 eV off (root mean square), where 0.5 was allowed and predicting no change gives 1.28. The values were 1.0 eV off, and the worst, one each of TiO₂ and ZnO, 2.5 eV. Three changes of channel on silica were 0.95 eV off, against 0.57. Six conduction edges by internal photoemission were from 0.4 eV too low to 1.4 eV too high. These figures are from before hydrogen was tethered to the anions in the melt. The channel's gap, which the barrier for electrons subtracts, is unchecked, as are the density, the permittivity and the bonds.", "properties": {}}, "caveats": ["The barriers rest on the dipoles of the film's faces, which the potential and the assumed amount of hydrogen set, and the standard errors leave that out. The potential feels no long-range field, and nothing keeps a film unpolarised. So a stack's barriers are for the film's middle, between faces whose own can differ by 2 eV. An insulator that is grown on a sheet may meet it quite differently, and its screening of the sheet's gap isn't included.", "A stack has a gap if r²SCAN gives it over 0.3 eV at its one k-point. The others are averaged in, and the mean is unsound if they are the majority.", "By our own rule, a cell is partly crystallised if its cations' strongest Bragg peak is over half a perfect crystal's. Glassy ones have 0.15 to 0.4 of it, and some lie between.", "The hybrid's gaps of these glasses can miss those of real films by about 2 eV either way. Silica's is 9.9 eV against a measured 8.9 (Afanas'ev and Stesmans, 2000).", "The quick quench leaves defects in some films, such as molecules of water, or silicon with under four anions."], "against_photoemission": "This very pair wasn't compared. In the check's SiO₂ on multilayer WSe₂, the insulator's conduction edge over the channel's valence edge is 0.41 eV below one group's measured value. Nitrogen moves the valence edge, and this design may miss by another amount.", "this_stack": {"electron_barrier_ev": 2.127, "hole_barrier_ev": 4.656, "r2scan_gap_at_one_k_point_ev": 2.288}, "mean_of_all_stacks": {"electron_barrier_ev": 2.07, "hole_barrier_ev": 4.713, "percent_with_a_gap": 100.0}, "partly_crystallised": false, "strongest_bragg_peak_of_the_cations": 0.233, "closest_pair_across_without_hydrogen": {"atoms": "Se–O", "angstrom": 3.12}, "hydrogens_on_no_anion": 0, "oxygens_with_two_or_more_hydrogens": 0, "silicons_with_under_four_anions": 0, "quench_ps": 13.8, "structure_from_learned_potential": {"lattice_angstrom": [[11.424, 0.0, 0.0], [-5.712, 9.894, 0.0], [0.0, 0.0, 27.678]], "sites_fractional": [["W", 0.1658, 0.6695, 0.0643], ["Se", 0.8313, 0.3361, 0.0048], ["Se", 0.8321, 0.3368, 0.1248], ["W", 0.3316, 0.0038, 0.065], ["Se", 0.998, 0.6699, 0.0046], ["Se", 0.9988, 0.6705, 0.1234], ["W", 0.1653, 0.1704, 0.0647], ["Se", 0.8313, 0.837, 0.0046], ["Se", 0.831, 0.8366, 0.1239], ["W", 0.3315, 0.503, 0.0645], ["Se", 0.9982, 0.1698, 0.0046], ["Se", 0.9985, 0.1702, 0.1247], ["W", 0.4973, 0.8354, 0.0651], ["Se", 0.1654, 0.5032, 0.0042], ["Se", 0.1653, 0.5033, 0.1247], ["W", 0.4984, 0.3365, 0.065], ["Se", 0.1657, 0.0039, 0.0046], ["Se", 0.1642, 0.0034, 0.1248], ["W", 0.6647, 0.6696, 0.0644], ["Se", 0.3325, 0.3366, 0.0046], ["Se", 0.3316, 0.3368, 0.1249], ["W", 0.8317, 0.0034, 0.0647], ["Se", 0.4985, 0.6701, 0.0046], ["Se", 0.4981, 0.669, 0.1248], ["W", 0.6649, 0.17, 0.065], ["Se", 0.3321, 0.8376, 0.005], ["Se", 0.3307, 0.836, 0.1248], ["W", 0.8309, 0.5023, 0.0646], ["Se", 0.4988, 0.1699, 0.0049], ["Se", 0.4983, 0.17, 0.1251], ["W", 0.9981, 0.8378, 0.0643], ["Se", 0.6647, 0.5025, 0.0049], ["Se", 0.6655, 0.5038, 0.1249], ["W", 0.9988, 0.3369, 0.0646], ["Se", 0.6634, 0.0018, 0.0055], ["Se", 0.6646, 0.0028, 0.1249], ["Si", 0.9616, 0.8358, 0.434], ["N", 0.5313, 0.8625, 0.618], ["O", 0.0343, 0.8093, 0.3882], ["Si", 0.5452, 0.794, 0.6691], ["Si", 0.5703, 0.6386, 0.2945], ["O", 0.4962, 0.0626, 0.7335], ["Si", 0.4767, 0.1944, 0.7459], ["O", 0.4707, 0.9757, 0.4659], ["O", 0.5937, 0.6247, 0.4748], ["Si", 0.8006, 0.6609, 0.7797], ["O", 0.8789, 0.3, 0.3863], ["O", 0.4317, 0.7766, 0.7076], ["O", 0.0496, 0.9916, 0.4499], ["Si", 0.3353, 0.4583, 0.3588], ["O", 0.2703, 0.2138, 0.57], ["Si", 0.1544, 0.5649, 0.41], ["Si", 0.8976, 0.6395, 0.5212], ["O", 0.8623, 0.9315, 0.5923], ["N", 0.4874, 0.1861, 0.4123], ["Si", 0.9967, 0.5761, 0.279], ["Si", 0.7515, 0.1802, 0.5051], ["Si", 0.0615, 0.1291, 0.4702], ["O", 0.0997, 0.9394, 0.6055], ["O", 0.549, 0.9951, 0.3785], ["Si", 0.3519, 0.6733, 0.7527], ["O", 0.0116, 0.5546, 0.3914], ["N", 0.7383, 0.0923, 0.4526], ["O", 0.1407, 0.8894, 0.6932], ["O", 0.5419, 0.5003, 0.2674], ["N", 0.7444, 0.0815, 0.5558], ["O", 0.9468, 0.7379, 0.7547], ["Si", 0.4871, 0.1261, 0.4708], ["Si", 0.6026, 0.5307, 0.5163], ["O", 0.4706, 0.3835, 0.5118], ["O", 0.9631, 0.7397, 0.476], ["Si", 0.8269, 0.3096, 0.3323], ["Si", 0.6728, 0.363, 0.8234], ["O", 0.3734, 0.7565, 0.8024], ["Si", 0.092, 0.7122, 0.3719], ["O", 0.2344, 0.7306, 0.3963], ["O", 0.8709, 0.8264, 0.2313], ["Si", 0.3442, 0.0792, 0.2717], ["O", 0.3539, 0.7279, 0.8979], ["Si", 0.3302, 0.2332, 0.6237], ["N", 0.8827, 0.7759, 0.6622], ["N", 0.5503, 0.635, 0.6633], ["O", 0.7412, 0.5269, 0.5102], ["O", 0.2004, 0.0668, 0.2861], ["O", 0.6531, 0.386, 0.8805], ["Si", 0.8309, 0.9937, 0.5446], ["Si", 0.6161, 0.0299, 0.5975], ["N", 0.003, 0.61, 0.6804], ["Si", 0.3315, 0.2415, 0.5163], ["O", 0.8879, 0.2373, 0.2968], ["N", 0.1923, 0.5581, 0.7389], ["O", 0.7066, 0.6642, 0.9095], ["O", 0.3415, 0.1022, 0.6395], ["O", 0.7273, 0.7304, 0.314], ["O", 0.9855, 0.5672, 0.5291], ["Si", 0.8248, 0.2179, 0.7851], ["O", 0.12, 0.4488, 0.5548], ["Si", 0.736, 0.7449, 0.6855], ["O", 0.5036, 0.3268, 0.3387], ["O", 0.9725, 0.0982, 0.519], ["O", 0.2332, 0.2429, 0.6646], ["O", 0.7613, 0.2912, 0.8167], ["O", 0.8072, 0.8026, 0.4246], ["Si", 0.6342, 0.1623, 0.7003], ["O", 0.5815, 0.8228, 0.4341], ["O", 0.1858, 0.306, 0.7493], ["O", 0.7533, 0.5135, 0.8018], ["O", 0.219, 0.4875, 0.3795], ["O", 0.32, 0.1591, 0.7406], ["Si", 0.2155, 0.9464, 0.642], ["O", 0.8136, 0.0531, 0.3668], ["O", 0.9306, 0.627, 0.2375], ["O", 0.7642, 0.1839, 0.7308], ["O", 0.7452, 0.8672, 0.5087], ["O", 0.3136, 0.7079, 0.5595], ["Si", 0.0314, 0.4615, 0.5119], ["O", 0.4287, 0.236, 0.2518], ["Si", 0.2856, 0.2718, 0.7201], ["O", 0.7932, 0.7551, 0.8216], ["O", 0.2172, 0.2374, 0.4812], ["O", 0.5972, 0.7488, 0.2512], ["O", 0.5494, 0.7103, 0.8502], ["O", 0.8071, 0.9865, 0.2745], ["Si", 0.7226, 0.0213, 0.866], ["Si", 0.5234, 0.558, 0.7239], ["Si", 0.7043, 0.7582, 0.8663], ["N", 0.292, 0.34, 0.3104], ["Si", 0.9368, 0.8448, 0.6057], ["Si", 0.5816, 0.9639, 0.4323], ["O", 0.3555, 0.5116, 0.5914], ["O", 0.1316, 0.5143, 0.4652], ["O", 0.0879, 0.7069, 0.3132], ["Si", 0.457, 0.7824, 0.8522], ["Si", 0.0979, 0.5425, 0.6842], ["O", 0.7017, 0.8687, 0.6894], ["O", 0.457, 0.5997, 0.3361], ["Si", 0.4088, 0.2689, 0.3877], ["O", 0.7647, 0.1418, 0.9052], ["O", 0.6495, 0.1267, 0.6448], ["O", 0.4403, 0.3988, 0.7202], ["O", 0.2514, 0.1528, 0.3753], ["O", 0.3933, 0.4009, 0.4025], ["O", 0.6063, 0.5936, 0.5698], ["Si", 0.0993, 0.3839, 0.7425], ["O", 0.3645, 0.1251, 0.4999], ["O", 0.897, 0.3172, 0.5026], ["Si", 0.5284, 0.1185, 0.3606], ["O", 0.4776, 0.9987, 0.5673], ["O", 0.3322, 0.9775, 0.229], ["Si", 0.7614, 0.8306, 0.2661], ["N", 0.6906, 0.6414, 0.7346], ["Si", 0.1884, 0.1687, 0.3242], ["O", 0.9861, 0.3169, 0.7845], ["Si", 0.8851, 0.0999, 0.3143], ["Si", 0.3851, 0.8465, 0.5905], ["O", 0.5998, 0.2862, 0.7062], ["Si", 0.6834, 0.7812, 0.4596], ["O", 0.5587, 0.9426, 0.8619], ["O", 0.4095, 0.0547, 0.3199], ["Si", 0.2445, 0.5596, 0.5863], ["Si", 0.8629, 0.1632, 0.4106], ["O", 0.6652, 0.2241, 0.3327], ["O", 0.7901, 0.0802, 0.8137], ["O", 0.6285, 0.2138, 0.5019], ["O", 0.8742, 0.4556, 0.3094], ["O", 0.4413, 0.5991, 0.76], ["O", 0.2729, 0.8508, 0.6239], ["O", 0.5264, 0.2664, 0.7985], ["O", 0.0349, 0.1292, 0.3244], ["O", 0.4715, 0.3784, 0.6239], ["O", 0.0089, 0.197, 0.4309], ["O", 0.2067, 0.5793, 0.6399], ["Si", 0.9975, 0.7421, 0.6983], ["O", 0.091, 0.524, 0.2539], ["Si", 0.494, 0.5272, 0.6116], ["O", 0.7684, 0.9143, 0.8844], ["O", 0.8995, 0.7266, 0.5668], ["O", 0.0262, 0.3736, 0.6906], ["Si", 0.4431, 0.3528, 0.2889], ["H", 0.952, 0.6184, 0.2043], ["H", 0.3291, 0.8955, 0.2392], ["H", 0.889, 0.7517, 0.2355], ["H", 0.06, 0.4288, 0.2568], ["H", 0.2845, 0.6347, 0.8984], ["H", 0.6912, 0.5751, 0.9014], ["H", 0.6266, 0.3104, 0.9019], ["H", 0.8561, 0.1869, 0.9169]]}, "structure_after_r2scan": {"lattice_angstrom": [[11.424, 0.0, 0.0], [-5.712, 9.894, 0.0], [0.0, 0.0, 27.678]], "sites_fractional": [["W", 0.0786, 0.6481, 0.0673], ["Se", 0.7447, 0.3142, 0.0073], ["Se", 0.7447, 0.315, 0.1282], ["W", 0.2449, 0.9812, 0.0678], ["Se", 0.9114, 0.6488, 0.0072], ["Se", 0.9104, 0.648, 0.1267], ["W", 0.0802, 0.1483, 0.0685], ["Se", 0.7446, 0.8162, 0.008], ["Se", 0.7455, 0.8154, 0.1285], ["W", 0.2456, 0.4816, 0.0683], ["Se", 0.9129, 0.1478, 0.009], ["Se", 0.9122, 0.1487, 0.1285], ["W", 0.412, 0.8146, 0.068], ["Se", 0.0792, 0.4812, 0.0074], ["Se", 0.0781, 0.4818, 0.1282], ["W", 0.4122, 0.3152, 0.0681], ["Se", 0.079, 0.9822, 0.0074], ["Se", 0.0791, 0.9812, 0.1286], ["W", 0.579, 0.6483, 0.0682], ["Se", 0.2457, 0.3152, 0.0079], ["Se", 0.2461, 0.3152, 0.1289], ["W", 0.7439, 0.9812, 0.0685], ["Se", 0.4124, 0.6477, 0.0079], ["Se", 0.4124, 0.6485, 0.1286], ["W", 0.5785, 0.1477, 0.0679], ["Se", 0.2458, 0.8149, 0.0073], ["Se", 0.2444, 0.814, 0.1279], ["W", 0.7439, 0.4805, 0.0674], ["Se", 0.412, 0.1484, 0.0076], ["Se", 0.4118, 0.1479, 0.1281], ["W", 0.912, 0.8165, 0.0677], ["Se", 0.5775, 0.4814, 0.0075], ["Se", 0.5791, 0.4815, 0.1285], ["W", 0.9117, 0.3156, 0.068], ["Se", 0.5781, 0.9808, 0.0075], ["Se", 0.5775, 0.9813, 0.1287], ["Si", 0.977, 0.8389, 0.433], ["N", 0.5495, 0.869, 0.6169], ["O", 0.0459, 0.8067, 0.3873], ["Si", 0.563, 0.8003, 0.6682], ["Si", 0.6081, 0.6455, 0.2935], ["O", 0.5131, 0.0676, 0.7314], ["Si", 0.4941, 0.1993, 0.7446], ["O", 0.4918, 0.9846, 0.4638], ["O", 0.6072, 0.6318, 0.4745], ["Si", 0.8159, 0.663, 0.7791], ["O", 0.8994, 0.2928, 0.3782], ["O", 0.4489, 0.7817, 0.7063], ["O", 0.0659, 0.9964, 0.4469], ["Si", 0.3722, 0.4804, 0.359], ["O", 0.2894, 0.2199, 0.5689], ["Si", 0.1791, 0.5735, 0.4105], ["Si", 0.9156, 0.6455, 0.5207], ["O", 0.8783, 0.9345, 0.5908], ["N", 0.5103, 0.198, 0.4116], ["Si", 0.0473, 0.5731, 0.2796], ["Si", 0.7722, 0.1859, 0.5028], ["Si", 0.0808, 0.1339, 0.4688], ["O", 0.1171, 0.9455, 0.6048], ["O", 0.5714, 0.0082, 0.3761], ["Si", 0.3697, 0.6799, 0.752], ["O", 0.0331, 0.5534, 0.3901], ["N", 0.7591, 0.0996, 0.4499], ["O", 0.1585, 0.8967, 0.6926], ["O", 0.5641, 0.5048, 0.265], ["N", 0.7625, 0.0858, 0.5536], ["O", 0.9626, 0.7428, 0.7539], ["Si", 0.5086, 0.1349, 0.4695], ["Si", 0.62, 0.5384, 0.5153], ["O", 0.4896, 0.3901, 0.5106], ["O", 0.9827, 0.749, 0.4765], ["Si", 0.8404, 0.2984, 0.325], ["Si", 0.6901, 0.3655, 0.8223], ["O", 0.392, 0.7644, 0.8011], ["Si", 0.1083, 0.7131, 0.3721], ["O", 0.2508, 0.7392, 0.3986], ["O", 0.9029, 0.7999, 0.2256], ["Si", 0.346, 0.0826, 0.274], ["O", 0.3674, 0.7393, 0.8957], ["Si", 0.3489, 0.2396, 0.6226], ["N", 0.9008, 0.7835, 0.6619], ["N", 0.5678, 0.6411, 0.6624], ["O", 0.7591, 0.5357, 0.5085], ["O", 0.2083, 0.0803, 0.2917], ["O", 0.6732, 0.3908, 0.8791], ["Si", 0.8497, 0.999, 0.543], ["Si", 0.6348, 0.0362, 0.5958], ["N", 0.023, 0.6191, 0.6787], ["Si", 0.3511, 0.2474, 0.5152], ["O", 0.8705, 0.2002, 0.2904], ["N", 0.2097, 0.565, 0.7379], ["O", 0.7202, 0.6677, 0.9107], ["O", 0.3595, 0.1083, 0.6386], ["O", 0.7672, 0.7163, 0.3118], ["O", 0.0023, 0.5716, 0.5277], ["Si", 0.8417, 0.2201, 0.7838], ["O", 0.1376, 0.455, 0.555], ["Si", 0.7539, 0.7516, 0.6851], ["O", 0.5252, 0.336, 0.3379], ["O", 0.9929, 0.102, 0.5179], ["O", 0.2518, 0.2502, 0.6632], ["O", 0.7756, 0.2907, 0.8154], ["O", 0.8219, 0.8029, 0.4234], ["Si", 0.6522, 0.1682, 0.6988], ["O", 0.5999, 0.8307, 0.4319], ["O", 0.2027, 0.3121, 0.7477], ["O", 0.7703, 0.5138, 0.7986], ["O", 0.2566, 0.5086, 0.3808], ["O", 0.3377, 0.1654, 0.739], ["Si", 0.2329, 0.9524, 0.6413], ["O", 0.8351, 0.0416, 0.3665], ["O", 0.0141, 0.6311, 0.2307], ["O", 0.781, 0.1869, 0.7292], ["O", 0.7644, 0.8738, 0.5066], ["O", 0.3316, 0.7145, 0.5585], ["Si", 0.0506, 0.4672, 0.5113], ["O", 0.4359, 0.237, 0.2526], ["Si", 0.3033, 0.2784, 0.7189], ["O", 0.8042, 0.7515, 0.822], ["O", 0.2366, 0.2416, 0.4799], ["O", 0.6484, 0.7623, 0.2518], ["O", 0.5637, 0.7154, 0.8512], ["O", 0.8817, 0.978, 0.2766], ["Si", 0.7445, 0.0268, 0.8648], ["Si", 0.5403, 0.5642, 0.7231], ["Si", 0.7182, 0.7601, 0.867], ["N", 0.3204, 0.3601, 0.3116], ["Si", 0.9541, 0.8499, 0.6052], ["Si", 0.6017, 0.9729, 0.4296], ["O", 0.3739, 0.5182, 0.5904], ["O", 0.1534, 0.5208, 0.4654], ["O", 0.1086, 0.7077, 0.3136], ["Si", 0.4745, 0.7912, 0.8515], ["Si", 0.1171, 0.5509, 0.6833], ["O", 0.7197, 0.8755, 0.6883], ["O", 0.4978, 0.6176, 0.3354], ["Si", 0.4355, 0.2858, 0.3881], ["O", 0.7926, 0.1506, 0.9025], ["O", 0.6676, 0.1332, 0.643], ["O", 0.458, 0.4052, 0.719], ["O", 0.2742, 0.1759, 0.3786], ["O", 0.43, 0.4229, 0.4028], ["O", 0.6249, 0.6008, 0.569], ["Si", 0.1163, 0.3904, 0.7411], ["O", 0.3861, 0.1321, 0.4993], ["O", 0.918, 0.3225, 0.5013], ["Si", 0.5459, 0.1299, 0.3588], ["O", 0.4958, 0.0044, 0.5659], ["O", 0.3187, 0.9754, 0.232], ["Si", 0.8113, 0.8201, 0.2646], ["N", 0.7072, 0.6471, 0.7337], ["Si", 0.2104, 0.1931, 0.328], ["O", 0.0025, 0.3226, 0.7826], ["Si", 0.9081, 0.0935, 0.3141], ["Si", 0.4032, 0.8531, 0.5897], ["O", 0.6178, 0.292, 0.7049], ["Si", 0.6995, 0.7869, 0.4579], ["O", 0.5808, 0.9507, 0.8593], ["O", 0.4205, 0.0628, 0.3209], ["Si", 0.2632, 0.5667, 0.5858], ["Si", 0.883, 0.1619, 0.4073], ["O", 0.6807, 0.2362, 0.3297], ["O", 0.8098, 0.083, 0.8117], ["O", 0.6501, 0.2208, 0.5006], ["O", 0.9101, 0.4465, 0.3011], ["O", 0.4575, 0.604, 0.7591], ["O", 0.2905, 0.8572, 0.6229], ["O", 0.5432, 0.2707, 0.7971], ["O", 0.0647, 0.1769, 0.3294], ["O", 0.4904, 0.3846, 0.6227], ["O", 0.0284, 0.2038, 0.4304], ["O", 0.228, 0.588, 0.6395], ["Si", 0.0152, 0.749, 0.6979], ["O", 0.163, 0.5331, 0.2706], ["Si", 0.5124, 0.5335, 0.6107], ["O", 0.7872, 0.9178, 0.8833], ["O", 0.9182, 0.7296, 0.5673], ["O", 0.0446, 0.3821, 0.6891], ["Si", 0.4633, 0.3607, 0.2882], ["H", 0.0061, 0.5858, 0.2005], ["H", 0.2526, 0.8817, 0.2369], ["H", 0.9346, 0.7356, 0.2301], ["H", 0.1446, 0.4413, 0.2725], ["H", 0.2731, 0.6855, 0.8883], ["H", 0.7076, 0.5794, 0.9031], ["H", 0.6673, 0.3246, 0.9021], ["H", 0.8475, 0.154, 0.9297]]}, "definitions": "The barrier for holes is the channel's valence edge less the insulator's, and that for electrons is the insulator's conduction edge less the channel's. By our own rule, the glass's valence edge passes over one filled level for every 20 anions, which in oxides usually puts it 0.2 to 0.7 eV under the highest, and with nitrogen can put it further. Its conduction edge passes over up to as many empty levels that are spread over fewer than ten atoms.", "run_times": ["r²SCAN and HSE06 on the channel in our DFT code, 2 runs (3 to 12 atoms): 24 to 45 s each on 16 vCPUs (AMD EPYC, Intel Xeon).", "melt, quench and vibrations of the glass with PET-MAD, 6 runs (119 atoms): 1,652 to 2,579 s each on 4 vCPUs (AMD EPYC).", "r²SCAN relaxation of the glass in our DFT code, 6 runs (119 atoms): 101 to 241 s each on 16 vCPUs (AMD EPYC, Intel Xeon).", "levels of the glass in our DFT code, once with HSE06 and twice with dielectric-dependent PBE0, 6 runs (119 atoms): 208 to 285 s each on 16 vCPUs (AMD EPYC).", "melt and quench of the film with PET-MAD, 16 runs (151 atoms): 2,203 to 2,420 s each on 4 vCPUs (AMD EPYC).", "relaxation of the sheet on the film with PET-MAD and D3, 16 runs (187 atoms): 458 to 989 s each on 4 vCPUs (AMD EPYC).", "r²SCAN+rVV10 relaxation of the stack in our DFT code, 16 runs (187 atoms): 73 to 184 s each on 16 vCPUs (AMD EPYC, Intel Xeon)."]}